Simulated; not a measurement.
{"formula": "Ti2MnIr2ZnAl2", "space_group": "P-4m2", "property": "Bader charges", "method": {"name": "r²SCAN, with Bader's analysis of the density", "program": "our DFT code", "known_error": "In our tests on over 100 crystals, our DFT code's and VASP's mean charges of an element differed by 0.01 e in the median, and by about 0.3 e at most, in perchlorates, where our DFT code's match a calculation with all the electrons."}, "notes": ["Sites are numbered by element in the order of the structure's list, and are given only where an element's atoms differ by 0.05 e or more.", "A Bader charge is not an oxidation state: in a salt it's usually smaller, and in an alloy it also counts how the atoms share the space.", "Our own script averages the atoms' charges, and gives any maximum of the density on a bond between two like atoms of a non-metal or metalloid to those atoms.", "Electrons between the atoms, as in an electride, count as an atom's unless the density has a maximum there.", "The values leave out spin–orbit coupling."], "values": {"mean_charges_e": {"Ti": 1.45, "Mn": -0.45, "Ir": -2.98, "Zn": -0.3, "Al": 1.91}, "charges_of_unlike_sites_e": {"Ir1": -3.1, "Ir2": -2.86}, "mean_basin_volumes_Å3": {"Ti": 9.1, "Mn": 14.0, "Ir": 26.4, "Zn": 14.1, "Al": 5.8}}, "structure": {"cell": {"a": 4.254, "c": 6.11}, "sites": [["Ti", "2g", 0, 0.5, 0.2379], ["Mn", "1a", 0, 0, 0], ["Ir", "1b", 0.5, 0.5, 0], ["Ir", "1d", 0, 0, 0.5], ["Zn", "1c", 0.5, 0.5, 0.5], ["Al", "2g", 0, 0.5, 0.7575]], "relaxed_in": "r²SCAN", "starting_structure": "a calculated one from the Open Quantum Materials Database"}, "ground_state": {"method": "r²SCAN", "program": "our DFT code", "energy_above_hull_meV_per_atom": 5, "magnetic_order": "none"}, "run_times": {"this_property": ["Our DFT code, r²SCAN single point with Bader charges (8 atoms, 768 k-points): 45 s on 4 vCPUs (AMD EPYC)."]}}